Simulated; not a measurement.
{"material": "amorphous SiO₂/largely crystalline HfO₂ with an oxide layer of Tl", "family": "dipole layers between amorphous silica and largely crystalline hafnia", "design": {"dopant": "Tl", "codopant": null, "share": 50}, "added_cations_1e14_per_cm2": {"Tl": 7.26}, "method": "Learned potentials made this structure. NEP89 quenched the two films, and PET-MAD relaxed them, and then, with every mass set to 25 u, melted the middle of the stack at 5000 K, held it at 3200 K for 4.5 ps, cooled it to 1400 K in 9 ps and then to 100 K, and relaxed it. r²SCAN at 500 eV (PAW, Γ point, dipole correction) then relaxed it for up to 12 steps, towards 0.12 eV/Å. Atoms tagged 0 stayed where the potentials put them, and those tagged 2 moved as one body. The undoped stacks' and crystalline oxides' values were calculated beforehand in the DFT code, with the same PAW files. A threshold shift is the vacuum step of a blank, which is the same stack with a layer of HfO₂, less this stack's.", "check_against_measurements": "This method missed its check: for six elements, differences between mean shifts were 0.32 V off, where 0.25 was allowed and predicting no change gives 0.44. That supports a large change's direction, and not its size. The other quantities are unchecked. No measured shift was compared for Tl.", "limits": "There is no silicon channel, gate metal or fixed charge, and the layer was put at the interface by hand. The potentials have no explicit long-range electrostatics. PET-MAD's energies favour large dipoles more than r²SCAN's do, so it probably exaggerates differences between layers. The slab's free faces can set its gap. The melt's height is fixed by an assumed volume for each oxide, which the added thickness mostly repeats.", "note": "This is one small glass. Its step scatters from glass to glass by 0.6 to 1.2 V, depending on the layer, so only the mean of many is a prediction. A state's shares are as the DFT code divides it among the atoms, and another division would give other shares.", "zero_of_the_shifts": "The blank only adds HfO₂ to HfO₂, which should shift nothing, yet its vacuum step lies 0.26 ± 0.05 V from that of the stack with no layer, for an unknown cause. So the zero of these shifts is unsure by about that much, and those from the blank were mostly more negative than the measured ones.", "threshold_shift_of_all_cells_V": {"mean": -1.111, "standard_error": 0.082, "cells": 122, "mean_from_the_stack_with_no_layer": -0.859}, "r2SCAN": {"vacuum_step_hafnia_less_silica_eV": -0.854, "slab_gap_eV": 3.213, "highest_filled_state_shares": {"O": 0.59, "Si": 0.01, "Hf": 0.03, "Tl": 0.37}, "lowest_empty_state_shares": {"O": 0.34, "Si": 0.02, "Hf": 0.03, "Tl": 0.61}, "threshold_shift_V": -0.03, "largest_force_left_eV_per_angstrom": 0.212, "dopants": {"Tl": {"effective_coordination_number": 2.5, "oxygen_bond_angstrom": 2.494, "share_of_its_oxygens_on_Si": 0.12, "share_of_its_oxygens_on_Hf": 0.88}}, "Si_O_Si_bridges": 47, "oxygens_on_one_Si": 2, "O_O_bonds": 0}, "structure_from_the_learned_potentials": {"cell_angstrom": [10.5, 10.5, 29.0], "elements": "O Si O O O O Si O O O Si O O Si O O Si Si Si O O Si O O O Si Si O Si O O O Si O O Si Si O O Si O Si O Si O O O O Si Si O O Si O O Si O O Si O O O O O O O Si O O O Si O O O Hf O O O O O Hf O O Hf O O Hf O O O Hf O O O Hf O O O Hf O Hf O O O O O O O O O O O Hf O O Hf Hf Hf O O Hf O O Hf Hf Hf Hf Hf Hf Hf O O O Hf Hf Hf O O O O O O Hf O Tl O Tl O Tl O Tl Tl O Tl Tl Tl", "tags": "010010001011001101110100101100110100100110001000000100100001011101101111112212221112112212212112212111222112122222112122222121222111111121111212111111111111", "positions_angstrom": [[7.891, 5.193, 6.26], [9.338, 1.772, 10.315], [6.822, 0.282, 7.99], [1.609, 0.13, 7.941], [1.708, 2.135, 10.156], [0.536, 1.276, 5.819], [8.693, 3.921, 6.925], [8.406, 7.182, 7.962], [3.299, 9.722, 11.55], [0.491, 7.145, 7.854], [8.901, 4.676, 10.022], [7.811, 1.754, 9.806], [2.058, 3.404, 5.31], [9.74, 7.282, 8.9], [9.762, 6.083, 10.04], [6.912, 8.72, 9.843], [4.563, 2.6, 8.199], [2.422, 8.327, 11.309], [4.486, 3.083, 12.479], [7.402, 5.019, 10.465], [5.439, 8.671, 7.694], [9.84, 9.335, 11.101], [3.94, 5.146, 5.172], [1.858, 6.798, 5.581], [2.482, 4.918, 9.632], [4.308, 0.776, 5.87], [5.969, 5.564, 10.974], [0.835, 8.851, 11.537], [6.03, 9.64, 8.844], [7.02, 7.79, 5.787], [5.943, 9.593, 12.11], [4.767, 1.498, 12.011], [7.302, 1.797, 8.256], [9.732, 8.75, 9.587], [4.41, 7.724, 5.426], [0.564, 7.515, 6.258], [6.948, 8.469, 11.445], [9.622, 7.086, 5.63], [4.414, 2.258, 5.122], [2.711, 3.442, 10.31], [9.658, 0.479, 11.286], [1.221, 1.483, 8.743], [6.127, 2.892, 8.297], [3.434, 6.524, 5.908], [5.444, 4.322, 11.894], [3.928, 3.719, 7.244], [5.436, 10.142, 5.513], [4.317, 1.161, 7.462], [8.194, 6.815, 6.381], [3.628, 3.622, 5.656], [8.135, 2.38, 6.972], [2.807, 7.254, 12.406], [0.884, 2.815, 6.24], [3.536, 6.479, 7.518], [10.128, 1.389, 8.959], [1.424, 10.497, 6.319], [8.848, 4.271, 8.485], [2.868, 0.084, 5.582], [5.616, 8.594, 6.077], [9.543, 3.353, 10.816], [0.703, 9.109, 6.0], [6.374, 6.967, 11.778], [2.998, 3.53, 11.901], [5.014, 10.461, 9.802], [10.112, 3.799, 6.151], [4.043, 2.786, 9.68], [3.39, 6.255, 9.16], [1.507, 2.741, 7.756], [4.884, 5.959, 9.817], [8.524, 8.7, 11.912], [4.729, 10.488, 11.4], [2.732, 7.618, 9.826], [4.77, 0.518, 18.27], [6.254, 8.433, 19.348], [10.089, 0.615, 22.349], [8.342, 9.999, 22.062], [8.091, 6.357, 18.141], [6.59, 9.677, 23.874], [8.34, 7.275, 21.87], [8.337, 2.026, 21.863], [0.957, 7.677, 16.525], [1.81, 7.079, 14.954], [8.571, 3.804, 18.117], [4.838, 8.53, 23.451], [1.356, 1.0, 18.108], [8.62, 9.169, 19.011], [1.338, 8.531, 23.455], [1.338, 4.753, 22.065], [1.461, 6.436, 18.096], [4.838, 10.0, 22.059], [8.338, 3.276, 23.449], [6.695, 4.467, 16.172], [8.339, 4.75, 22.062], [0.947, 9.094, 19.087], [8.1, 7.43, 19.783], [3.09, 1.984, 23.818], [3.093, 7.235, 23.827], [10.077, 6.446, 20.042], [6.589, 5.864, 22.353], [3.012, 0.793, 20.251], [10.099, 10.368, 18.264], [10.064, 0.977, 20.117], [4.836, 4.752, 22.063], [6.585, 7.236, 23.822], [6.588, 1.984, 23.816], [3.084, 6.029, 20.3], [8.398, 1.083, 18.071], [4.835, 7.277, 21.867], [10.104, 9.256, 16.533], [4.836, 2.026, 21.862], [10.085, 1.983, 23.821], [1.338, 10.001, 22.062], [3.088, 0.615, 22.347], [1.335, 7.279, 21.872], [3.381, 8.454, 19.523], [8.438, 2.385, 19.68], [8.34, 8.529, 23.453], [1.325, 2.438, 19.623], [3.087, 9.677, 23.875], [1.335, 2.028, 21.865], [4.837, 3.276, 23.448], [10.09, 9.676, 23.878], [10.086, 7.234, 23.831], [1.593, 7.363, 19.826], [10.088, 5.866, 22.356], [10.15, 5.102, 18.32], [1.337, 3.279, 23.451], [6.59, 0.613, 22.347], [3.087, 5.867, 22.355], [6.797, 10.167, 18.412], [5.006, 5.94, 18.056], [3.256, 3.175, 19.332], [6.67, 0.86, 20.205], [6.706, 4.832, 18.076], [4.806, 6.998, 19.695], [4.767, 1.984, 19.768], [6.588, 4.425, 23.876], [6.601, 6.005, 20.261], [6.823, 9.819, 16.507], [0.982, 3.685, 17.995], [6.342, 3.218, 19.279], [10.088, 4.424, 23.878], [2.853, 10.08, 18.448], [3.086, 4.425, 23.878], [1.107, 5.723, 13.157], [10.06, 6.029, 16.489], [8.526, 0.107, 15.022], [2.524, 9.04, 16.822], [3.033, 4.321, 17.054], [4.581, 3.136, 14.058], [7.885, 7.36, 15.801], [4.865, 0.946, 15.426], [10.108, 3.546, 20.077], [5.05, 5.368, 14.762], [8.875, 3.773, 15.424], [3.744, 8.344, 14.441]]}, "structure_after_r2SCAN": {"cell_angstrom": [10.5, 10.5, 29.0], "elements": "O Si O O O O Si O O O Si O O Si O O Si Si Si O O Si O O O Si Si O Si O O O Si O O Si Si O O Si O Si O Si O O O O Si Si O O Si O O Si O O Si O O O O O O O Si O O O Si O O O Hf O O O O O Hf O O Hf O O Hf O O O Hf O O O Hf O O O Hf O Hf O O O O O O O O O O O Hf O O Hf Hf Hf O O Hf O O Hf Hf Hf Hf Hf Hf Hf O O O Hf Hf Hf O O O O O O Hf O Tl O Tl O Tl O Tl Tl O Tl Tl Tl", "tags": "010010001011001101110100101100110100100110001000000100100001011101101111112212221112112212212112212111222112122222112122222121222111111121111212111111111111", "positions_angstrom": [[7.891, 5.193, 6.26], [9.337, 1.774, 10.313], [6.822, 0.282, 7.99], [1.609, 0.13, 7.941], [1.718, 2.12, 10.157], [0.536, 1.276, 5.819], [8.693, 3.921, 6.925], [8.406, 7.182, 7.962], [3.316, 9.658, 11.61], [0.491, 7.145, 7.854], [8.925, 4.672, 10.021], [7.813, 1.77, 9.799], [2.058, 3.404, 5.31], [9.74, 7.282, 8.9], [9.777, 6.085, 10.036], [6.913, 8.713, 9.835], [4.563, 2.6, 8.199], [2.387, 8.292, 11.389], [4.541, 3.039, 12.496], [7.43, 4.997, 10.472], [5.439, 8.671, 7.694], [9.817, 9.339, 11.082], [3.94, 5.146, 5.172], [1.858, 6.798, 5.581], [2.516, 4.881, 9.651], [4.308, 0.776, 5.87], [5.99, 5.526, 10.964], [0.818, 8.887, 11.496], [6.03, 9.64, 8.844], [7.02, 7.79, 5.787], [5.954, 9.547, 12.113], [4.79, 1.449, 12.023], [7.302, 1.797, 8.256], [9.716, 8.757, 9.564], [4.41, 7.724, 5.426], [0.564, 7.515, 6.258], [6.95, 8.435, 11.433], [9.622, 7.086, 5.63], [4.414, 2.258, 5.122], [2.738, 3.408, 10.349], [9.623, 0.475, 11.275], [1.221, 1.483, 8.743], [6.127, 2.892, 8.297], [3.434, 6.524, 5.908], [5.46, 4.282, 11.868], [3.928, 3.719, 7.244], [5.436, 10.142, 5.513], [4.317, 1.161, 7.462], [8.194, 6.815, 6.381], [3.628, 3.622, 5.656], [8.135, 2.38, 6.972], [2.556, 7.292, 12.599], [0.884, 2.815, 6.24], [3.536, 6.479, 7.518], [10.128, 1.389, 8.956], [1.424, 10.497, 6.319], [8.848, 4.271, 8.485], [2.868, 0.084, 5.582], [5.616, 8.594, 6.077], [9.566, 3.349, 10.806], [0.703, 9.109, 6.0], [6.372, 6.935, 11.759], [3.039, 3.462, 11.937], [4.995, 10.422, 9.816], [10.112, 3.799, 6.151], [4.052, 2.751, 9.683], [3.413, 6.22, 9.176], [1.507, 2.741, 7.756], [4.921, 5.915, 9.787], [8.527, 8.654, 11.886], [4.733, 10.434, 11.423], [2.778, 7.546, 9.938], [3.686, 1.436, 18.442], [5.189, 9.339, 19.467], [9.015, 1.53, 22.502], [7.267, 10.914, 22.216], [7.046, 7.255, 18.264], [5.515, 10.592, 24.027], [7.266, 8.19, 22.023], [7.262, 2.941, 22.016], [-0.066, 8.637, 16.589], [0.677, 8.154, 14.893], [7.501, 4.707, 18.293], [3.764, 9.445, 23.604], [0.28, 1.913, 18.26], [7.542, 10.093, 19.158], [0.263, 9.446, 23.608], [0.263, 5.668, 22.218], [0.412, 7.386, 18.203], [3.764, 10.915, 22.213], [7.264, 4.192, 23.602], [5.675, 5.375, 16.368], [7.265, 5.666, 22.216], [-0.121, 10.034, 19.276], [7.039, 8.339, 19.907], [2.015, 2.899, 23.972], [2.019, 8.15, 23.98], [9.009, 7.351, 20.16], [5.514, 6.779, 22.507], [1.936, 1.716, 20.408], [9.032, 11.269, 18.408], [8.993, 1.884, 20.274], [3.762, 5.667, 22.217], [5.511, 8.151, 23.975], [5.513, 2.9, 23.97], [2.005, 6.952, 20.453], [7.327, 2.019, 18.244], [3.76, 8.192, 22.02], [9.099, 10.175, 16.689], [3.762, 2.941, 22.016], [9.01, 2.898, 23.975], [0.264, 10.916, 22.215], [2.014, 1.53, 22.501], [0.261, 8.194, 22.026], [2.302, 9.379, 19.7], [7.387, 3.305, 19.874], [7.266, 9.444, 23.606], [0.247, 3.351, 19.784], [2.013, 10.592, 24.028], [0.26, 2.943, 22.018], [3.763, 4.192, 23.602], [9.016, 10.591, 24.031], [9.011, 8.149, 23.984], [0.513, 8.273, 19.96], [9.014, 6.782, 22.51], [9.079, 6.038, 18.403], [0.262, 4.194, 23.604], [5.516, 1.528, 22.5], [2.013, 6.782, 22.509], [5.719, 11.09, 18.57], [3.922, 6.846, 18.234], [2.184, 4.101, 19.495], [5.585, 1.76, 20.355], [5.629, 5.766, 18.295], [3.724, 7.934, 19.859], [3.69, 2.898, 19.926], [5.513, 5.34, 24.03], [5.537, 6.922, 20.399], [5.648, 10.911, 16.633], [-0.091, 4.61, 18.165], [5.271, 4.143, 19.468], [9.013, 5.339, 24.032], [1.776, 10.992, 18.618], [2.012, 5.34, 24.032], [0.393, 6.36, 13.403], [9.064, 6.97, 16.588], [7.338, 0.308, 14.931], [1.524, 9.896, 17.006], [1.987, 5.258, 17.276], [4.699, 3.118, 14.077], [6.968, 7.531, 15.653], [3.657, 1.303, 15.562], [9.041, 4.445, 20.261], [4.035, 5.465, 14.571], [7.217, 3.587, 15.971], [2.975, 8.682, 14.718]]}, "run_times": ["melt and quench of 2 cells with the learned potential PET-MAD, 64 runs (156 atoms): 1,839 to 5,260 s each on 4 vCPUs (AMD EPYC, Intel Xeon).", "r²SCAN relaxation, 122 runs (156 atoms): 89 to 1,435 s each on 16 vCPUs (AMD EPYC, Intel Xeon).", "HSE06 single point, 4 runs (156 atoms): 441 to 870 s each on 16 vCPUs (AMD EPYC, Intel Xeon)."]}